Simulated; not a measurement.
{"subject": "A step of wet etching: the Ge–Ge bond of Ge(GeH₃)(OH)F–GeH₃, attacked in water by HO₂⁻, as an oxidant, with 3 further water molecules", "context": "The cluster is a free molecule that stands for one site of germanium, with no lattice to hold it. The etchant is met in the SC-1 clean. Clusters and etchants are crossed systematically, so this needn't be a workable etch, and one step's rate isn't a film's etch rate.", "cluster_smiles": "[OH][Ge:1]([F])([GeH3])[GeH3:2]", "etchant_smiles": "[O-:3][OH:4]", "numbered_atoms": "1 is the centre, 2 leaves it, and 3 or an atom like it attacks, and parts from 4. Protons on N, O, S and halogens are free to move, so the names are of the starting forms.", "total_charge": -1, "method": {"search": "A learned potential (OrbMol-v2), with a correction for the solvent that we fitted to DFT, searched at random for the complexes, intermediates and saddles, with protons passing directly or by way of the other molecules. It kept only paths on which the named etchant breaks the named bond, though a water may bind the centre too, and which leave the cluster's other bonds whole. So an attack by another of the molecules, on another bond or on a capping group may be faster. Most of that search ran on a quicker network that we taught to copy the potential, which then refined the lowest. All structures are closed shells, so no path by way of radicals, or of the solid's own electrons and holes, was searched.", "structures_and_vibrations": "B3LYP-D4 in PySCF, in a C-PCM continuum of water with SMD's radii (but at least 2 Å for metals), then converged the lowest candidates, followed each saddle downhill to both its ends by relaxations in short steps, and gave the vibrations, by differences of its forces. Its basis is def2-SVP on H to F, and def2-TZVP on heavier atoms without the main groups' f functions, with diffuse functions on N, chalcogens and halogens. Every structure, vibration and energy here is from DFT or beyond. ", "energies": "Final energies are single points by PySCF, in the def2-TZVPD basis with density fitting, in SMD's continuum of water at 25 °C, with SMD18's radii for Br and I and at least 2 Å for each metal. Elements past Kr have def2's scalar-relativistic core potentials, and there is no other relativity, no spin–orbit coupling and no counterpoise correction. The second continuum is C-PCM, with 1.2 times the van der Waals radii (1.32 Å for H, and at least 2.4 Å for metals) and no surface tensions. The values in a vacuum are on the same structures. There most ions with two or more negative charges don't bind their last electrons, which only the basis holds in. CCSD(T) is a composite estimate of its basis limit in a vacuum, with ωB97M-V's solvation energy added: Hartree–Fock in quadruple zeta, MP2's correlation extrapolated from triple and quadruple zeta (both by PySCF), and Psi4's DLPNO-CCSD(T) less its local MP2 in triple zeta, with its normal cut-offs, but for a tight one on pairs and looser ones on triples. The bases are jun-cc-pV(n+d)Z for H, B to F and Al to Cl, cc-pwCVnZ for the d block, and aug-cc-pwCVnZ less its highest diffuse shell for the heavier p block, with core potentials from Cu on. The d block's outer cores and the heavier p block's d shells are correlated, and other cores are frozen. On 14 small reactions of ours, the local approximation was 0.014 eV (0.6% of their mean size) from canonical CCSD(T) on average, and at most 0.04 eV (3%), and bound every complex a little too weakly.", "charges_and_bond_orders": "Charges, Wiberg's bond orders (both in intrinsic atomic orbitals) and frontier levels are ωB97M-V's in SMD. Atoms are numbered by their lines in that point's own structure, and angles are in degrees.", "free_energies": "A free energy adds to each method's energy the zero-point and thermal terms of a rigid rotor and harmonic oscillator, with Grimme's free-rotor entropy for soft modes, at 1 mol/L. Each state is the lowest arrangement that was found for it, with no symmetry number or entropy of conformers, so values are for one bond. Changes of conformer and of hydrogen bonds, the moves of protons away from an intermediate's centre or within the reactants' and products' complexes, and a metal's uptake of water are all taken to be fast.", "barriers_and_rates": "The barrier is the largest rise in free energy along the path, from the separate reactants, their complex, or any intermediate that is reached before that rise's top. B3LYP-D4, with estimated thermal terms, judges which minima off the path are so reached. But where such a minimum seemed deep enough to raise the barrier, and its way in lay within about 30 kJ/mol of that top, ωB97M-V at 25 °C settles it for all methods. Every method's barrier is along the path that is lowest by ωB97M-V, which needn't be its own lowest. Rates are Eyring's, with no tunnelling or recrossing. The continuum is that of pure water at 25 °C at every temperature, which is a rough stand-in for a hot or concentrated bath, and its own entropy is counted in the energy. Bringing molecules together costs a gas's entropy here, so a barrier from the separate reactants probably grows too fast with temperature, by roughly 15 kJ/mol in 100 K, and these rates give no reliable activation energy."}, "known_errors": "These calculations missed their check against measurements, in every method. On 31 measured rates of molecules in water, ωB97M-V's barriers are 13 kJ/mol (17%) off on average, which is over a hundredfold in rate. It orders 49 of 53 clearly different pairs of molecules' rates rightly, but its differences are about as far off as the measured ones are large. Against 19 etch rates of Si, Ge and their compounds, each taken as one site's barrier, it's 27 kJ/mol (30%) off, and orders only 16 of 21 clear pairs rightly, so it doesn't predict selectivities. Its 22 activation energies are 30 kJ/mol (51%) too low on average. No molecule tested an oxidation, fluoride's attack on Si, or any bond of Si or Ge but Si–O, and nothing tested HfO₂, ZrO₂, a low-k film or any III–V compound but AlN. For bonds of Ge, ωB97M-V rightly makes SiGe slower than Si in TMAH, but with a barrier 40 kJ/mol (46%) too high. That of Ge in H₂O₂ is 57 (83%) too high, which wrongly makes it slower than Si there, though it really etches far faster. In our oxidations by peroxides, ωB97M-V is on average 14 kJ/mol (about 12% of the barrier) above CCSD(T) at 100 highest saddles whose O–O is over 1.7 Å, by up to 49, but on average level with it at 292 shorter ones. So a barrier with a long O–O is probably too high, and its choice between two mechanisms with unlike O–O lengths is unreliable. The products' complex is the lowest oxidised form that was found, which may lie further steps beyond the last saddle. In our own tests, three new searches in place of the one, with an earlier and less thorough way of following them up, moved 102 barriers by 4 kJ/mol (6%) on average, 13 of them by over 10, and by at most 26. Converging and vibrating the structures again in a triple-zeta basis on every atom moved 21 smaller cases' barriers by 1.2 kJ/mol (1.4%) on average, and by at most 4. The forces leave out the grid's response. Adding it, on a finer grid, moved 34 structures' free energies by 0.3 kJ/mol on average (0.4% of a typical barrier), and by at most 3.", "separate_reactants": {"about": "The zero of every level is the cluster alone at 1 mol/L, and the etchant together with its waters at 1 mol/L, each in the continuum. The etchant's waters are arranged as in a further search, for forms with fewer hydrogen bonds, whose softer vibrations lower the free energy. ", "cluster": {"centre": "Ge2", "centre's_charge": 0.97, "centre's_neighbours": [{"atoms": "Ge2–Ge5", "group": "GeH₃, which leaves", "length_ang": 2.445, "bond_order": 0.94, "charge": 0.29}, {"atoms": "Ge2–O1", "group": "OH", "length_ang": 1.816, "bond_order": 0.78, "charge": -0.88, "hydrogen_bonds_accepted": 0, "angle_from_the_leaving_atom": 106}, {"atoms": "Ge2–F3", "group": "F", "length_ang": 1.824, "bond_order": 0.57, "charge": -0.61, "hydrogen_bonds_accepted": 0, "angle_from_the_leaving_atom": 105}, {"atoms": "Ge2–Ge4", "group": "GeH₃", "length_ang": 2.45, "bond_order": 0.93, "charge": 0.27, "angle_from_the_leaving_atom": 126}], "highest_filled_eV": -9.304, "lowest_empty_eV": 0.899}, "etchant_with_its_waters": {"molecules": "HO₂⁻ + 3 H₂O", "highest_filled_eV": -8.871, "imaginary_modes_counted_as_real_per_cm": ["54i"]}}, "mechanism": "oxidation in several steps", "lowest_path_found": [{"point": "the reactants' complex", "molecules": "Ge₃H₆OF⁻ + H₂O₂ + 3 H₂O", "free_energy_at_25_C_kJ_per_mol": {"ωB97M-V": 14.5, "PBE0-D3(BJ)": 8.2, "r²SCAN-D4": 4.6, "LC-ωPBE-D3(BJ)": 14.2, "ωB97M-V in C-PCM": 3.7}, "energy_without_thermal_terms_by_ωB97M-V_kJ_per_mol": -54.6, "centre": "Ge2", "centre's_charge": 0.96, "centre's_neighbours": [{"atoms": "Ge2–Ge5", "group": "GeH₃, which leaves", "length_ang": 2.453, "bond_order": 0.92, "charge": 0.23}, {"atoms": "Ge2–O1", "group": "O", "length_ang": 1.756, "bond_order": 0.93, "charge": -0.95, "hydrogen_bonds_accepted": 3, "angle_from_the_leaving_atom": 113}, {"atoms": "Ge2–F3", "group": "F", "length_ang": 1.842, "bond_order": 0.54, "charge": -0.63, "hydrogen_bonds_accepted": 0, "angle_from_the_leaving_atom": 103}, {"atoms": "Ge2–Ge4", "group": "GeH₃", "length_ang": 2.454, "bond_order": 0.92, "charge": 0.23, "angle_from_the_leaving_atom": 119}]}, {"point": "saddle 1", "what": "Between the two ends of its descents, Ge2–O6 forms.", "unstable_mode_per_cm": "48i", "that_mode_mostly_changes": ["Ge2–O6"], "free_energy_at_25_C_kJ_per_mol": {"ωB97M-V": 33.7, "PBE0-D3(BJ)": 32.4, "r²SCAN-D4": 27.5, "LC-ωPBE-D3(BJ)": 35.9, "ωB97M-V in C-PCM": 32.5}, "energy_without_thermal_terms_by_ωB97M-V_kJ_per_mol": -41.4, "centre": "Ge2", "centre's_charge": 0.95, "centre's_neighbours": [{"atoms": "Ge2–Ge5", "group": "GeH₃, which leaves", "length_ang": 2.451, "bond_order": 0.93, "charge": 0.27}, {"atoms": "Ge2–O1", "group": "OH", "length_ang": 1.81, "bond_order": 0.79, "charge": -0.86, "hydrogen_bonds_accepted": 1, "angle_from_the_leaving_atom": 114}, {"atoms": "Ge2–F3", "group": "F", "length_ang": 1.834, "bond_order": 0.56, "charge": -0.62, "hydrogen_bonds_accepted": 0, "angle_from_the_leaving_atom": 102}, {"atoms": "Ge2–Ge4", "group": "GeH₃", "length_ang": 2.449, "bond_order": 0.94, "charge": 0.28, "angle_from_the_leaving_atom": 127}, {"atoms": "Ge2–O6", "group": "O(O)", "length_ang": 3.374, "bond_order": 0, "charge": -0.61, "hydrogen_bonds_accepted": 2, "angle_from_the_leaving_atom": 76}]}, {"point": "intermediate 1", "what": "an adduct", "molecules": "Ge₃H₈O₃F⁻ + 3 H₂O", "free_energy_at_25_C_kJ_per_mol": {"ωB97M-V": -1.1, "PBE0-D3(BJ)": 4.2, "r²SCAN-D4": -6.5, "LC-ωPBE-D3(BJ)": 6.2, "ωB97M-V in C-PCM": -20.2}, "energy_without_thermal_terms_by_ωB97M-V_kJ_per_mol": -82.4, "centre": "Ge2", "centre's_charge": 0.96, "centre's_neighbours": [{"atoms": "Ge2–Ge5", "group": "GeH₃, which leaves", "length_ang": 2.447, "bond_order": 0.91, "charge": 0.23}, {"atoms": "Ge2–O1", "group": "OH", "length_ang": 1.863, "bond_order": 0.66, "charge": -0.81, "hydrogen_bonds_accepted": 2, "angle_from_the_leaving_atom": 115}, {"atoms": "Ge2–F3", "group": "F", "length_ang": 1.98, "bond_order": 0.38, "charge": -0.71, "hydrogen_bonds_accepted": 0, "angle_from_the_leaving_atom": 89}, {"atoms": "Ge2–Ge4", "group": "GeH₃", "length_ang": 2.446, "bond_order": 0.92, "charge": 0.24, "angle_from_the_leaving_atom": 130}, {"atoms": "Ge2–O6", "group": "O(O)", "length_ang": 1.995, "bond_order": 0.48, "charge": -0.53, "hydrogen_bonds_accepted": 1, "angle_from_the_leaving_atom": 89}]}, {"point": "saddle 2", "what": "Between the two ends of its descents, Ge5–O7 forms, Ge2–Ge5 breaks and O6–O7 breaks.", "unstable_mode_per_cm": "499i", "that_mode_mostly_changes": ["O6–O7", "Ge5–O7"], "free_energy_at_25_C_kJ_per_mol": {"ωB97M-V": 74.2, "PBE0-D3(BJ)": 59.3, "r²SCAN-D4": 21.2, "LC-ωPBE-D3(BJ)": 101.5, "ωB97M-V in C-PCM": 61.2}, "energy_without_thermal_terms_by_ωB97M-V_kJ_per_mol": 3.6, "centre": "Ge2", "centre's_charge": 1.11, "centre's_neighbours": [{"atoms": "Ge2–Ge5", "group": "GeH₃(O), which leaves", "length_ang": 2.609, "bond_order": 0.61, "charge": 0.19}, {"atoms": "Ge2–O1", "group": "OH", "length_ang": 1.843, "bond_order": 0.68, "charge": -0.85, "hydrogen_bonds_accepted": 1, "angle_from_the_leaving_atom": 99}, {"atoms": "Ge2–F3", "group": "F", "length_ang": 1.898, "bond_order": 0.45, "charge": -0.63, "hydrogen_bonds_accepted": 1, "angle_from_the_leaving_atom": 155}, {"atoms": "Ge2–Ge4", "group": "GeH₃", "length_ang": 2.453, "bond_order": 0.89, "charge": 0.25, "angle_from_the_leaving_atom": 104}, {"atoms": "Ge2–O7", "group": "O(Ge)(O)", "length_ang": 1.845, "bond_order": 0.68, "charge": -0.55, "hydrogen_bonds_accepted": 0, "angle_from_the_leaving_atom": 66}], "other_changing_bonds": [{"atoms": "Ge5–O7", "length_ang": 2.522, "bond_order": 0.22}, {"atoms": "O6–O7", "length_ang": 1.704, "bond_order": 0.72}], "other_imaginary_modes_counted_as_real_per_cm": ["32i"]}, {"point": "the products' complex", "molecules": "Ge₃H₈O₃F⁻ + 3 H₂O", "free_energy_at_25_C_kJ_per_mol": {"ωB97M-V": -380.1, "PBE0-D3(BJ)": -356.8, "r²SCAN-D4": -374.6, "LC-ωPBE-D3(BJ)": -375.2, "ωB97M-V in C-PCM": -393.9}, "energy_without_thermal_terms_by_ωB97M-V_kJ_per_mol": -459.5, "centre": "Ge2", "centre's_charge": 1.36, "centre's_neighbours": [{"atoms": "Ge2–Ge5", "group": "GeH₃(O), which leaves", "length_ang": 3.294, "bond_order": 0, "charge": 0.79}, {"atoms": "Ge2–O1", "group": "OH", "length_ang": 1.825, "bond_order": 0.71, "charge": -0.9, "hydrogen_bonds_accepted": 0}, {"atoms": "Ge2–F3", "group": "F", "length_ang": 1.98, "bond_order": 0.39, "charge": -0.7, "hydrogen_bonds_accepted": 0}, {"atoms": "Ge2–Ge4", "group": "GeH₃", "length_ang": 2.434, "bond_order": 0.89, "charge": 0.23}, {"atoms": "Ge2–O6", "group": "OH", "length_ang": 1.841, "bond_order": 0.67, "charge": -0.84, "hydrogen_bonds_accepted": 1}, {"atoms": "Ge2–O7", "group": "O(Ge)", "length_ang": 1.902, "bond_order": 0.56, "charge": -0.92, "hydrogen_bonds_accepted": 2}]}], "barrier": {"at_25_C_kJ_per_mol": {"ωB97M-V": 75.3, "PBE0-D3(BJ)": 59.3, "r²SCAN-D4": 27.7, "LC-ωPBE-D3(BJ)": 101.5, "ωB97M-V in C-PCM": 81.4}, "range_over_the_methods_kJ_per_mol": 73.8, "that_range_as_percent_of_ωB97M-V's_barrier": 98, "by_ωB97M-V_it_runs": "from intermediate 1 to saddle 2", "its_parts_by_ωB97M-V_kJ_per_mol": {"energy_in_a_vacuum": 106.4, "the_continuum": -20.4, "zero_point_energy": -8.2, "thermal_enthalpy": 1.0, "minus_T_times_entropy": -3.5}, "the_same_rise_by_the_structures'_B3LYP-D4_kJ_per_mol": 58.7}, "rates": [{"celsius": 25, "barrier_by_ωB97M-V_kJ_per_mol": 75.3, "log10_of_the_rate_per_second_with_1_mol_per_L_of_etchant": {"ωB97M-V": -0.4, "PBE0-D3(BJ)": 2.4, "r²SCAN-D4": 7.9, "LC-ωPBE-D3(BJ)": -5.0, "ωB97M-V in C-PCM": -1.5}, "log10_of_the_dilute_rate_constant_from_the_separate_reactants_by_ωB97M-V_L_per_mol_s": -0.2}, {"celsius": 80, "barrier_by_ωB97M-V_kJ_per_mol": 85.6, "log10_of_the_rate_per_second_with_1_mol_per_L_of_etchant": {"ωB97M-V": 0.2, "PBE0-D3(BJ)": 2.4, "r²SCAN-D4": 7.0, "LC-ωPBE-D3(BJ)": -3.9, "ωB97M-V in C-PCM": 0.9}}], "net_reaction": {"about": "That bond's reaction with the neutral reagent, between separate molecules in the continuum with no explicit water, each at 1 mol/L but for water, which is pure. The path's own products may differ from these, as by taking up water. Against eight measured equilibria, ωB97M-V's net reactions are 28 kJ/mol (109%) too favourable for the four in which HF replaces a borate's OH, and 6 (47%) off on average for the rest.", "smiles": "OO + [OH][Ge]([F])([GeH3])[GeH3] >> O + [OH][Ge]([F])([GeH3])[O][GeH3]", "free_energy_at_25_C_kJ_per_mol": {"ωB97M-V": -375.8, "PBE0-D3(BJ)": -359.4, "r²SCAN-D4": -370.0, "LC-ωPBE-D3(BJ)": -374.9, "CCSD(T)": -383.1, "ωB97M-V in C-PCM": -371.4}, "energy_without_thermal_terms_by_ωB97M-V_kJ_per_mol": -391.2}, "starts_in_the_search": 8131, "series": ["Ge(GeH₃)–GeH₃, with OH or F on the centre, in which what changes is the number of F groups on the centre", "Ge(GeH₃)(OH)F–GeH₃ with each etchant"], "structures_ang": {"the separate cluster": ["O -1.990 0.228 -0.799", "Ge -0.209 0.213 -0.445", "F 0.471 0.876 -2.003", "Ge 0.641 -2.082 -0.338", "Ge 0.172 1.975 1.207", "H -2.267 -0.562 -1.291", "H 2.178 -2.042 -0.369", "H 0.099 -2.859 -1.550", "H 0.154 -2.727 0.970", "H -0.319 1.479 2.577", "H 1.679 2.272 1.261", "H -0.609 3.229 0.779"], "the reactants' complex": ["O 0.578 0.782 0.735", "Ge -0.099 -0.821 0.972", "F 0.899 -1.496 2.366", "Ge 0.407 -2.375 -0.859", "Ge -2.366 -0.761 1.906", "O -1.025 2.234 -0.676", "O -1.626 1.196 -1.484", "O 0.450 0.691 -3.149", "O 0.666 2.297 2.910", "O 2.325 0.901 -1.201", "H -0.398 1.694 -0.073", "H -0.468 -2.053 -2.086", "H 1.892 -2.269 -1.260", "H 0.112 -3.821 -0.410", "H -2.434 0.268 3.053", "H -2.752 -2.150 2.455", "H -3.376 -0.363 0.813", "H -0.912 1.002 -2.152", "H 0.384 -0.249 -3.377", "H 1.187 0.737 -2.482", "H 1.363 1.924 3.469", "H 0.646 1.704 2.099", "H 2.861 0.096 -1.158", "H 1.688 0.835 -0.413"], "saddle 1": ["O -0.870 0.923 -1.399", "Ge -0.971 -0.815 -0.902", "F -2.641 -1.243 -1.526", "Ge 0.516 -2.040 -2.414", "Ge -1.243 -1.159 1.510", "O 1.695 0.760 0.439", "O 1.787 1.472 -0.838", "O -1.843 2.601 0.498", "O 2.693 -1.642 0.421", "O 0.376 2.304 1.972", "H -1.288 1.531 -0.731", "H 1.760 -1.193 -2.721", "H -0.270 -2.309 -3.711", "H 0.921 -3.374 -1.767", "H -2.084 -0.010 2.092", "H -1.995 -2.492 1.691", "H 0.122 -1.233 2.207", "H 0.871 1.363 -1.187", "H -2.551 2.153 0.984", "H -1.046 2.541 1.096", "H 1.927 -2.232 0.454", "H 2.295 -0.710 0.380", "H 0.895 3.112 2.093", "H 0.943 1.691 1.357"], "intermediate 1": ["O 0.093 -1.558 0.148", "Ge -0.552 -0.274 -1.037", "F -1.723 -1.715 -1.723", "Ge 0.627 -0.164 -3.178", "Ge -2.534 0.934 -0.262", "O 0.600 1.093 -0.149", "O 2.010 0.968 -0.478", "O 2.549 -1.165 1.148", "O -0.710 -0.919 2.765", "O 0.412 1.638 2.460", "H -0.253 -2.423 -0.125", "H -0.337 -0.542 -4.324", "H 1.804 -1.161 -3.207", "H 1.174 1.250 -3.461", "H -2.201 2.176 0.589", "H -3.412 -0.016 0.578", "H -3.361 1.394 -1.482", "H 2.317 0.257 0.141", "H 2.445 -0.943 2.085", "H 1.644 -1.441 0.848", "H -0.478 -1.223 1.861", "H -0.364 0.001 2.780", "H -0.229 2.359 2.546", "H 0.479 1.473 1.477"], "saddle 2": ["O 1.005 2.014 -0.656", "Ge 0.197 0.816 0.489", "F 1.858 -0.098 0.566", "Ge 0.191 1.365 2.879", "Ge -2.277 1.162 -0.264", "O 0.359 -2.121 -0.309", "O -0.563 -0.688 -0.263", "O 0.598 -1.826 -2.999", "O -0.604 -2.747 2.206", "O 1.822 0.712 -3.025", "H 0.378 2.692 -0.954", "H 1.597 1.792 3.340", "H -0.250 0.112 3.661", "H -0.815 2.501 3.140", "H -2.646 0.883 -1.738", "H -3.299 0.436 0.641", "H -2.496 2.689 -0.040", "H 1.199 -1.703 -0.027", "H 1.194 -2.509 -3.341", "H 0.516 -2.020 -2.029", "H -0.622 -1.878 2.634", "H -0.269 -2.560 1.296", "H 1.534 1.151 -2.196", "H 1.393 -0.173 -3.007"], "the products' complex": ["O -1.081 1.645 1.788", "Ge -1.120 0.375 0.477", "F -3.054 0.198 0.868", "Ge -1.722 0.882 -1.826", "Ge 1.970 -0.109 1.509", "O -0.984 -1.347 1.114", "O 0.769 0.462 0.278", "O 1.442 2.932 -0.619", "O 0.059 -3.194 -0.597", "O 1.383 -1.095 -1.946", "H -1.987 1.772 2.108", "H -2.304 -0.391 -2.472", "H -2.812 1.972 -1.823", "H -0.524 1.370 -2.657", "H 2.264 -1.597 1.246", "H 1.395 0.101 2.920", "H 3.229 0.749 1.284", "H 0.683 -3.732 -0.088", "H -1.872 -1.639 1.375", "H 1.207 3.524 0.110", "H 1.192 2.029 -0.292", "H -0.313 -2.547 0.056", "H 1.198 -0.445 -1.229", "H 0.983 -1.916 -1.586"]}, "run_times": ["search by a learned potential (OrbMol-v2) plus a model of solvation (24 atoms): 453 s on 32 vCPUs (AMD EPYC).", "convergence of saddles, with the descents to their ends, by B3LYP-D4 in C-PCM water, in PySCF, 2 runs (24 atoms): 544 to 1,047 s each on 8 vCPUs (AMD EPYC).", "relaxation of the lowest candidates by B3LYP-D4 in C-PCM water, in PySCF, 4 runs (13 to 24 atoms): 303 to 507 s each on 8 vCPUs (Intel Xeon).", "vibrations by B3LYP-D4 in C-PCM water, in PySCF, 7 runs (12 to 24 atoms): 124 to 1,159 s each on 16 vCPUs (AMD EPYC, Intel Xeon).", "search by a learned potential (OrbMol-v2) plus a model of solvation, 3 runs (12 to 13 atoms): 44 to 329 s each on 16 vCPUs (AMD EPYC).", "relaxation of the lowest candidates by B3LYP-D4 in C-PCM water, in PySCF, 4 runs (3 to 12 atoms): 17 to 145 s each on 4 vCPUs (AMD EPYC).", "vibrations by B3LYP-D4 in C-PCM water, in PySCF, 3 runs (3 to 12 atoms): 7 to 170 s each on 4 vCPUs (AMD EPYC).", "search by a learned potential (OrbMol-v2) plus a model of solvation, 2 runs (3 to 4 atoms): 10 to 60 s each on 4 vCPUs (AMD EPYC).", "def2-TZVPD single points in PySCF, in four functionals in SMD water, and in ωB97M-V also in C-PCM and a vacuum, 10 runs (3 to 24 atoms): 18 to 1,295 s each on 4 vCPUs (AMD EPYC, Intel Xeon)."]}